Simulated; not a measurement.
{"formula": "Fe2MnAl", "space_group": "P4/mmm", "property": "magnetic ground state among collinear orders", "method": {"name": "r²SCAN", "program": "dft", "known_error": "On metals of V to Ni other than oxides and halides in our tests, it told rightly whether a magnet has a net moment or is an antiferromagnet in 82 of 96, made strong magnets' net moments 14% too large on average, and gave moments to 13 of 22 that have no magnetic order. Its competing phases and elements may have used any of our builds. Put on one zero, their energies agreed within 0.13 meV per atom in nine of ten, but about one magnetic run in fifty ended in another state."}, "notes": ["The moments are spins alone, and a site's is that within a sphere whose radius is about 0.4 of its atom's shortest bond.", "Moments that are too large can reverse the polarisation's sign, as they do in iron.", "r²SCAN puts the magnetic metals Cr, Fe and Co too low in energy beside many of their compounds, so one that has been made can seem unstable, most of all where that element is among its competing phases.", "In our tests r²SCAN made most magnetic metals' net moments too large, a few by over half. A weak moment can be several times too large, and even a large one may not be real."], "caution": "Some of these results are doubtful; see the notes after them.", "structure": {"cell": {"a": 3.583, "c": 3.929}, "sites": [["Fe", "2e", 0, 0.5, 0.5], ["Mn", "1a", 0, 0, 0], ["Al", "1c", 0.5, 0.5, 0]], "relaxed_in": "r²SCAN", "starting_structure": "a calculated one from the Open Quantum Materials Database"}, "values": {"magnetic_order": "ferromagnetic", "kind_of_order_is_decided_in_this_method": true, "net_moment_μB_per_formula_unit": 8.03, "magnetisation_T": 1.86, "site_moments_μB": {"Fe": 2.64, "Mn": 3.1, "Al": -0.15}, "spin_polarisation_at_fermi_level_percent": -69, "list_of_orders": [{"order": "parallel spins", "energy_meV_per_magnetic_atom": 0}, {"order": "spins opposed in none of the Fe–Fe pairs at 2.53 Å and half of the Fe–Mn pairs at 2.66 Å", "energy_meV_per_magnetic_atom": 25}, {"order": "spins opposed in half of the Fe–Fe pairs at 2.53 Å and 1/4 of the Fe–Mn pairs at 2.66 Å", "energy_meV_per_magnetic_atom": 122}, {"order": "Fe opposed to Mn (spins opposed in none of the Fe–Fe pairs at 2.53 Å and all of the Fe–Mn pairs at 2.66 Å)", "energy_meV_per_magnetic_atom": 169}, {"order": "spins opposed in all of the Fe–Fe pairs at 2.53 Å and half of the Fe–Mn pairs at 2.66 Å", "energy_meV_per_magnetic_atom": 293}]}, "measured": ["Measured on Fe2MnAl (L2_1, Fm-3m): saturation moment per atom 0.395 μB.", "Measured on MnFe2Al (Fm-3m): saturation moment per atom 0.3425 μB (2 K, spontaneous magnetization).", "Measured on Fe2MnAl (L21): saturation moment per atom 0.395 μB (spontaneous magnetisation at 4.2 or 5 K).", "Measured on AlFe2Mn (Fm-3m): saturation moment per atom 0.295 μB (spontaneous magnetisation)."], "ground_state": {"method": "r²SCAN", "program": "dft", "energy_above_hull_meV_per_atom": 37}, "notes_on_the_results": {"notes": ["By their coarse meshes of k-points, the list's energies can be several meV off.", "The polarisation is averaged over about 0.1 eV, and is negative since it favours the minority spin.", "Another structure of this formula, one from the Materials Project in space group F-43m, lies 23 meV per atom below the crystal.", "This is the lowest state found from nine collinear starts. The list's distances and energies, per Fe or Mn atom, are from rougher runs with fewer k-points, on the structure relaxed from parallel spins. With the two compared states relaxed and with the full k-points, the best other state lies 19.9 meV per Fe or Mn atom higher. The list leaves out further states, from +265 up."]}}